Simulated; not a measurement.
{"formula": "Na2SO4", "space_group": "Fddd", "property": "band gap", "method": {"name": "HSE06, without phonons or spin–orbit coupling, but for the values that name the coupling", "program": "dft"}, "notes": ["HSE06's band edges were sought on its k-mesh, at points where the ground state's bands lie at or near their edges, and where its own levels pointed to a narrower gap. So a place that symmetry doesn't fix is usually taken from those bands, and is only rough.", "Coordinates of k are in the reciprocal axes of the conventional cell."], "structure": {"origin_choice": 2, "cell": {"a": 5.855, "b": 9.73, "c": 12.268}, "sites": [["Na", "16f", 0.125, 0.4401, 0.125], ["S", "8a", 0.125, 0.125, 0.125], ["O", "32h", 0.0213, 0.285, 0.4433]], "relaxed_in": "r²SCAN", "starting_structure": "a measured one from the Crystallography Open Database"}, "values": {"band_gap_eV": 7.11, "gap_type": "indirect, but nearly direct", "valence_top_at": "near k = (0, 0.33, 0)", "conduction_bottom_at": "Γ", "least_direct_gap_eV": 7.13, "least_direct_gap_at": "Γ", "band_gap_with_spin_orbit_eV": 7.11}, "ground_state": {"method": "r²SCAN", "program": "dft", "energy_above_hull_meV_per_atom": 0, "band_gap_eV": 5.94, "magnetic_order": "none"}, "notes_on_the_results": {"notes": ["At their nearest, the two edges' k-points lie 0.22 Å⁻¹ apart.", "Spin–orbit coupling doesn't change the gap in r²SCAN on this structure, and so is taken not to change HSE06's."], "on_the_method": {"known_error": "In our tests on 19 crystals other than halides to which it gave over 6 eV, HSE06 missed the measured gap, mostly an edge of absorption, by 0.65 eV on average, and was usually too narrow."}}, "run_times": {"this_property": ["HSE06 single point with band energies (14 atoms, 32 k-points, bands at 2 k-points): 14 s on 16 vCPUs (AMD EPYC).", "r²SCAN+SOC single point with band energies (14 atoms, 63 k-points, with a search for the band edges over many further k-points): 14 s on 16 vCPUs (AMD EPYC).", "Together these used 7.5 vCPU-minutes.", "Of these, the runs added for a study of the band edges with spin–orbit coupling (methods run: r²SCAN+SOC) used 3.7 vCPU-minutes.", "A calculation may also rest on runs that weren't added for it."]}}